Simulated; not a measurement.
{"formula": "Na3Fe(CO3)(PO4)", "space_group": "P2_1/m", "property": "orbital make-up of the electronic states", "method": {"name": "r²SCAN+U (U = 2.5 eV on Fe), with Löwdin's projections of the states", "program": "our DFT code", "known_error": "In our tests on eleven compounds of Cr to Ni, VASP's U, which acts on other orbitals than our DFT code's, gave the d states 1 to 9 points more of the valence edge, in one made the lowest empty state another band's, and moved the d states' centre up by up to 0.4 eV and the anion's p down by up to 0.6 in the five where those were compared, while another choice of orbitals often changes a share by 10 to 60% of itself."}, "notes": ["Our DFT code projects the states on free atoms' orbitals, made orthogonal by Löwdin's method, and our own script averages over energy, so counts and shares are approximate.", "A shell's centre is the mean energy of the middle 80% of its filled states, over all its element's atoms, and its marks are the means around their 10% and 90% points. Its count includes its share of the bonds, so a formally empty shell has one too.", "What a shell has below the lowest energy that is counted, as in the 2s bands of N, O and F, is left out, so its count can be short.", "Energies are from the valence-band top, and states are counted down to −12 eV. A shell may have gaps between its marks, so its centre is a mean and needn't be a level. Weight in a distant band can pull a mark far out, and the centre too.", "The U lowers the filled states of the shell that it acts on and raises the empty ones, so these figures depend on its size.", "The shares of the highest filled and the lowest empty state are means over any states that are degenerate with them. Those within 0.3 eV can differ, since a flatter band nearby can outweigh that state.", "The rest of the states lies in shells that aren't named, such as most elements' outer s, or in no orbital, as between the atoms. At the lowest empty state it is so large that the named shells are a poor description. Most metals' empty p shells aren't projected on, so their neighbours' counts and shares take in part of that weight.", "The remaining notes are on the crystal's structure and ground state.", "In our tests on oxides, the gap in r²SCAN with a U missed measured ones by 0.5 eV on average, and was about as often too wide as too narrow.", "r²SCAN+U can choose the wrong magnetic order, or give one to a crystal that really has none."], "caution": "The crystal's structure or ground state is in some doubt; see the notes after the results.", "structure": {"cell": {"a": 5.137, "b": 6.559, "c": 8.983, "beta": 89.43}, "sites": [["Na", "2e", 0.2337, 0.25, 0.4179], ["Na", "4f", 0.2499, 0.5007, 0.7626], ["Fe", "2e", 0.7803, 0.25, 0.853], ["C", "2e", 0.7266, 0.25, 0.5585], ["P", "2e", 0.3001, 0.25, 0.0874], ["O", "2e", 0.1659, 0.25, 0.9361], ["O", "2e", 0.5172, 0.25, 0.6388], ["O", "2e", 0.5987, 0.25, 0.0644], ["O", "2e", 0.7144, 0.25, 0.4159], ["O", "2e", 0.9499, 0.25, 0.6234], ["O", "4f", 0.222, 0.0621, 0.1825]], "relaxed_in": "r²SCAN+U (U = 2.5 eV on Fe)", "starting_structure": "a measured one from the Crystallography Open Database"}, "values": {"filled_shells": {"Fe 3d": {"electrons_per_atom": 6.2, "centre_eV": -3.17, "lower_mark_eV": -6.0, "upper_mark_eV": -0.2}, "C 2p": {"electrons_per_atom": 1.4, "centre_eV": -7.39, "lower_mark_eV": -7.8, "upper_mark_eV": -6.6}, "P 3p": {"electrons_per_atom": 1.1, "centre_eV": -6.55, "lower_mark_eV": -7.4, "upper_mark_eV": -4.2}, "O 2p": {"electrons_per_atom": 5.0, "centre_eV": -4.4, "lower_mark_eV": -8.0, "upper_mark_eV": -2.1}}, "shares_within_0.3_eV_of_the_valence_band_top_percent": {"Fe 3d": 93, "O 2p": 5, "the rest": 2}, "shares_within_0.3_eV_of_the_conduction_band_bottom_percent": {"Fe 3d": 91, "O 2p": 3, "C 2p": 1, "the rest": 5}, "shares_of_the_highest_filled_state_percent": {"Fe 3d": 93, "O 2p": 5, "the rest": 2}, "shares_of_the_lowest_empty_state_percent": {"Fe 3d": 3, "O 2p": 1, "the rest": 97}}, "ground_state": {"method": "r²SCAN+U", "program": "our DFT code", "energy_above_hull_meV_per_atom": 0, "magnetic_order": "antiferromagnetic"}, "notes_on_the_results": {"notes": ["The remaining notes are on the crystal's structure and ground state.", "The electrons with a U may settle in several states, and this is the lowest that a search found in this cell."]}, "run_times": {"this_property": ["Our DFT code, r²SCAN+U single point with density of states (52 atoms, 3×3×3 k-mesh, 7×7×7 k-mesh for the density of states, spin-polarised): 3.6 min on 16 vCPUs (AMD EPYC)."]}}